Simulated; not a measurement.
{"formula": "Rb2TcOCl5", "space_group": "I4mm", "property": "effective masses", "method": {"name": "r²SCAN+rVV10 without spin–orbit coupling or phonons, as the bare bands' conductivity masses, averaged over each edge's carriers at 300 K", "program": "The DFT code and BoltzTraP2 26.3.1"}, "notes": ["A carrier's mass is the harmonic mean over directions.", "The distance to the next band is the least at one k-point, among the states within 0.1 eV of the edge.", "Values are capped at 50 mₑ. A heavier mass is only rough, and the interpolation's noise can make it far too light.", "Coordinates of k are in the reciprocal axes of the conventional cell."], "caution": "Some of these results are doubtful; see the notes after them.", "structure": {"cell": {"a": 7.101, "c": 9.173}, "sites": [["Rb", "4b", 0, 0.5, 0], ["Tc", "2a", 0, 0, 0.227], ["O", "2a", 0, 0, 0.047], ["Cl", "2a", 0, 0, 0.4948], ["Cl", "8c", 0.237, 0.237, 0.2504]], "relaxed_in": "r²SCAN+rVV10", "starting_structure": "a calculated one from the Alexandria database"}, "values": {"electron_mass_mₑ": 4.9, "electron_masses_by_direction_mₑ": {"in the ab plane": 6.2, "along c": 3.5}, "electron_density_of_states_mass_mₑ": 9.0, "effective_density_of_conduction_states_at_300_K_per_cm3": 6.8e+20, "conduction_bottom_at": "zone-boundary point k = (0.5, 0.5, 0)", "distance_to_the_next_conduction_band_eV": 0.0, "hole_mass_mₑ": 2.9, "hole_masses_by_direction_mₑ": {"in the ab plane": 1.9, "along c": "over 50"}, "hole_density_of_states_mass_mₑ": 6.6, "effective_density_of_valence_states_at_300_K_per_cm3": 4.2e+20, "valence_top_at": "zone-boundary point k = (0.5, 0.5, 0)", "distance_to_the_next_valence_band_eV": 1.0}, "ground_state": {"method": "r²SCAN+rVV10", "program": "dft", "energy_above_hull_meV_per_atom": 72, "magnetic_order": "none"}, "notes_on_the_results": {"notes": ["Holes, whose edge lies at the zone-boundary point k = (0.5, 0.5, 0): 1.95 mₑ in the ab plane and 650 along c, with a harmonic mean of 2.92. Their density-of-states mass, with all bands and valleys, is 6.59 mₑ. At the edge's own wavevector, the next band lies 1.11 eV lower. Among the states within 0.1 eV of the edge, that vertical distance falls to about 1.00 eV.", "The gap of these bands, 0.77 eV, is well under HSE06's with spin–orbit coupling, 2.19, so their edges may be other states than the real ones, or have other shapes.", "The remaining notes are on the crystal's structure and ground state.", "At its size, the gap in r²SCAN+rVV10 is typically 20 to 40% too narrow, by our tests, and can be under half the real one."], "on_the_method": {"known_error": "We have no test on bands as narrow as its electrons', whose masses depend strongly on the functional, and whose real carriers often hop as small polarons."}}, "run_times": {"this_property": ["r²SCAN+rVV10 single point with band energies, 2 runs (9 atoms, 5×5×5 k-mesh): 9 s (bands at 2 k-points) and 14 s (bands at 30 k-points) on 4 vCPUs (Intel Xeon).", "r²SCAN+rVV10 single point with band energies, 4 runs (9 atoms, 5×5×5 k-mesh): from 11 s (bands at 142 k-points) to 21 s (bands at 320 k-points) on 16 vCPUs (Intel Xeon), summing to 57 s.", "BoltzTraP2, band interpolation and Boltzmann transport (9 atoms, 3 bands, 231 irreducible k-points): 3 s on 4 vCPUs (AMD EPYC).", "Together these used 17 vCPU-minutes."]}}